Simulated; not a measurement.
{"material": "amorphous SiO₂/largely crystalline HfO₂ with an oxide layer of 75% Ra and 25% Ta", "family": "dipole layers between amorphous silica and largely crystalline hafnia", "design": {"dopant": "Ra", "codopant": "Ta", "share": 25}, "added_cations_1e14_per_cm2": {"Ra": 5.44, "Ta": 1.81}, "method": "Learned potentials made this structure. NEP89 quenched the two films, and PET-MAD relaxed them, and then, with every mass set to 25 u, melted the middle of the stack at 5000 K, held it at 3200 K for 4.5 ps, cooled it to 1400 K in 9 ps and then to 100 K, and relaxed it. r²SCAN at 500 eV (PAW, Γ point, dipole correction) then relaxed it for up to 12 steps, towards 0.12 eV/Å. Atoms tagged 0 stayed where the potentials put them, and those tagged 2 moved as one body. The undoped stacks' and crystalline oxides' values were calculated beforehand in the DFT code, with the same PAW files. A threshold shift is the vacuum step of a blank, which is the same stack with a layer of HfO₂, less this stack's.", "check_against_measurements": "This method missed its check: for six elements, differences between mean shifts were 0.32 V off, where 0.25 was allowed and predicting no change gives 0.44. That supports a large change's direction, and not its size. The other quantities are unchecked. No measured shift was compared for Ra.", "limits": "There is no silicon channel, gate metal or fixed charge, and the layer was put at the interface by hand. The potentials have no explicit long-range electrostatics. PET-MAD's energies favour large dipoles more than r²SCAN's do, so it probably exaggerates differences between layers. The slab's free faces can set its gap. The melt's height is fixed by an assumed volume for each oxide, which the added thickness mostly repeats.", "note": "This is one small glass. Its step scatters from glass to glass by 0.6 to 1.2 V, depending on the layer, so only the mean of many is a prediction. A state's shares are as the DFT code divides it among the atoms, and another division would give other shares.", "zero_of_the_shifts": "The blank only adds HfO₂ to HfO₂, which should shift nothing, yet its vacuum step lies 0.26 ± 0.05 V from that of the stack with no layer, for an unknown cause. So the zero of these shifts is unsure by about that much, and those from the blank were mostly more negative than the measured ones.", "threshold_shift_of_all_cells_V": {"mean": -0.951, "standard_error": 0.089, "cells": 128, "mean_from_the_stack_with_no_layer": -0.686}, "r2SCAN": {"vacuum_step_hafnia_less_silica_eV": -1.804, "slab_gap_eV": 3.818, "highest_filled_state_shares": {"Si": 0.04, "O": 0.94, "Hf": 0.0, "Ta": 0.0, "Ra": 0.01}, "lowest_empty_state_shares": {"Si": 0.0, "O": 0.39, "Hf": 0.59, "Ta": 0.02, "Ra": 0.0}, "threshold_shift_V": -0.501, "largest_force_left_eV_per_angstrom": 0.509, "dopants": {"Ra": {"effective_coordination_number": 5.78, "oxygen_bond_angstrom": 2.802, "share_of_its_oxygens_on_Si": 0.53, "share_of_its_oxygens_on_Hf": 0.57}, "Ta": {"effective_coordination_number": 4.96, "oxygen_bond_angstrom": 1.931, "share_of_its_oxygens_on_Si": 0.27, "share_of_its_oxygens_on_Hf": 0.55}}, "Si_O_Si_bridges": 41, "oxygens_on_one_Si": 14, "O_O_bonds": 0}, "structure_from_the_learned_potentials": {"cell_angstrom": [10.5, 10.5, 30.0], "elements": "Si O Si Si Si O O Si O O Si O O O O O Si O Si O O O O Si O Si Si O O O O Si O O O Si Si Si O O O Si Si Si Si O Si O O O O O O Si O O Si O O O O O O O O O Si O O Si O O Hf Hf O O O O Hf O Hf O O O O O O O Hf O O O O Hf Hf O O O Hf Hf O O Hf Hf O O O Hf O O O O O O O Hf Hf O Hf O O O O O O O O Hf O Hf O Hf Hf O O Hf O Hf O Hf O Hf Hf O O O O O Ta Ra O O Ta Ra O O O O Ra Ra Ra O Ra", "tags": "0001010000011000011101010110001101000011101101101010110000110100111010112122212111221112112122221221222122112211222122111122111212112112212211111111111111111111111", "positions_angstrom": [[4.517, 4.554, 6.165], [3.075, 4.313, 6.858], [4.161, 9.939, 6.182], [9.086, 7.176, 11.614], [8.043, 7.101, 6.248], [4.218, 0.69, 10.235], [4.951, 3.144, 5.508], [3.866, 0.668, 8.663], [1.1, 3.578, 8.525], [8.564, 9.489, 8.613], [5.426, 1.963, 6.525], [0.548, 1.549, 11.929], [4.518, 2.961, 11.835], [9.339, 2.092, 8.253], [1.422, 2.11, 6.418], [8.844, 5.83, 5.651], [1.598, 0.598, 6.998], [9.328, 8.69, 11.067], [6.358, 9.756, 12.234], [10.385, 6.331, 11.487], [9.036, 8.365, 6.31], [7.157, 4.254, 11.564], [6.899, 2.22, 7.091], [5.278, 6.911, 17.041], [2.257, 0.732, 8.477], [6.46, 5.617, 11.019], [8.506, 9.776, 10.198], [7.51, 6.721, 7.745], [4.508, 1.939, 7.879], [8.569, 0.456, 6.356], [5.158, 5.904, 11.951], [4.929, 7.106, 13.016], [5.689, 4.797, 7.272], [1.156, 0.853, 14.411], [2.621, 10.382, 5.963], [6.006, 6.187, 8.044], [9.541, 4.578, 6.367], [8.461, 1.982, 6.872], [2.993, 1.005, 12.621], [5.825, 5.754, 9.565], [9.048, 0.741, 10.551], [9.264, 9.726, 7.146], [4.32, 1.426, 11.682], [1.61, 1.745, 13.115], [1.624, 3.633, 6.972], [8.596, 2.326, 12.619], [9.612, 1.975, 11.379], [5.227, 0.574, 5.71], [7.637, 6.723, 11.055], [0.638, 4.596, 6.107], [6.979, 9.728, 10.759], [5.017, 7.252, 7.323], [3.454, 7.127, 13.6], [8.599, 8.719, 14.14], [9.304, 4.631, 8.0], [4.519, 5.859, 5.174], [5.155, 7.275, 5.697], [0.322, 10.137, 7.191], [8.677, 7.312, 13.3], [5.511, 0.604, 12.524], [6.736, 7.377, 5.313], [5.27, 8.567, 12.361], [4.384, 8.617, 5.275], [4.37, 9.854, 7.822], [9.061, 4.768, 13.523], [9.763, 3.322, 10.473], [7.94, 3.785, 12.913], [8.979, 3.137, 5.85], [10.101, 9.277, 14.133], [10.008, 3.449, 8.885], [1.711, 3.264, 13.633], [6.953, 3.936, 14.237], [3.73, 2.936, 23.306], [0.03, 4.407, 19.197], [8.973, 1.526, 22.821], [3.732, 1.564, 24.78], [1.982, 4.054, 23.004], [3.539, 7.765, 21.155], [0.231, 2.94, 23.301], [4.914, 1.197, 16.313], [5.782, 0.788, 20.798], [2.038, 3.874, 19.602], [5.478, 1.526, 22.82], [3.727, 6.824, 24.751], [0.313, 5.5, 20.94], [0.023, 8.125, 21.144], [8.952, 8.844, 18.569], [1.985, 9.311, 22.992], [5.476, 7.365, 20.575], [3.912, 2.545, 21.174], [7.23, 4.385, 24.825], [8.753, 4.166, 20.238], [3.726, 4.382, 24.826], [0.233, 8.194, 23.272], [5.478, 5.532, 24.39], [8.978, 4.051, 23.009], [9.269, 5.762, 15.997], [3.736, 9.62, 24.81], [8.983, 0.27, 24.398], [9.403, 7.34, 17.203], [5.478, 4.052, 23.014], [0.232, 4.385, 24.819], [7.233, 8.191, 23.276], [4.001, 2.047, 17.762], [0.229, 6.824, 24.744], [5.476, 6.779, 22.798], [2.332, 6.406, 19.016], [8.732, 6.09, 20.814], [5.487, 9.309, 22.995], [1.982, 6.784, 22.794], [2.093, 10.384, 16.626], [2.748, 1.128, 19.065], [7.227, 1.566, 24.782], [0.234, 9.622, 24.81], [0.232, 1.565, 24.771], [8.999, 2.111, 20.454], [3.734, 8.192, 23.274], [7.227, 6.825, 24.753], [5.473, 3.96, 20.317], [4.139, 5.24, 20.974], [6.961, 2.7, 21.186], [5.233, 6.995, 18.675], [8.974, 6.781, 22.795], [7.237, 9.621, 24.815], [5.219, 8.444, 16.556], [6.696, 5.588, 20.544], [10.444, 0.455, 20.368], [1.982, 5.532, 24.383], [6.521, 5.976, 16.566], [7.227, 2.938, 23.307], [0.251, 2.869, 21.217], [9.19, 9.391, 20.456], [8.98, 5.532, 24.385], [0.946, 4.907, 17.392], [7.487, 8.005, 21.086], [5.485, 0.27, 24.399], [1.986, 1.528, 22.819], [7.642, 5.857, 14.838], [8.982, 9.309, 22.993], [1.985, 0.27, 24.396], [7.721, 0.406, 20.34], [2.003, 2.049, 20.63], [2.305, 5.948, 20.955], [9.796, 2.599, 18.632], [0.526, 8.237, 16.554], [5.296, 9.512, 20.139], [8.198, 8.227, 15.653], [4.497, 4.028, 18.485], [0.479, 10.052, 15.742], [2.282, 9.046, 18.925], [9.428, 6.228, 18.877], [5.57, 1.834, 19.133], [2.836, 4.955, 17.803], [10.328, 3.056, 15.808], [9.625, 0.493, 16.461], [2.831, 3.322, 16.7], [3.827, 6.112, 16.647], [6.056, 6.842, 14.127], [4.365, 3.783, 14.221], [3.858, 9.736, 14.754], [1.063, 6.011, 13.599], [7.448, 9.661, 13.473], [6.983, 10.306, 17.392]]}, "structure_after_r2SCAN": {"cell_angstrom": [10.5, 10.5, 30.0], "elements": "Si O Si Si Si O O Si O O Si O O O O O Si O Si O O O O Si O Si Si O O O O Si O O O Si Si Si O O O Si Si Si Si O Si O O O O O O Si O O Si O O O O O O O O O Si O O Si O O Hf Hf O O O O Hf O Hf O O O O O O O Hf O O O O Hf Hf O O O Hf Hf O O Hf Hf O O O Hf O O O O O O O Hf Hf O Hf O O O O O O O O Hf O Hf O Hf Hf O O Hf O Hf O Hf O Hf Hf O O O O O Ta Ra O O Ta Ra O O O O Ra Ra Ra O Ra", "tags": "0001010000011000011101010110001101000011101101101010110000110100111010112122212111221112112122221221222122112211222122111122111212112112212211111111111111111111111", "positions_angstrom": [[4.517, 4.554, 6.165], [3.075, 4.313, 6.858], [4.161, 9.939, 6.182], [9.019, 7.246, 11.433], [8.043, 7.101, 6.248], [4.235, 0.732, 10.221], [4.951, 3.144, 5.508], [3.866, 0.668, 8.663], [1.1, 3.578, 8.525], [8.564, 9.489, 8.613], [5.426, 1.963, 6.525], [0.531, 1.531, 12.037], [4.469, 3.02, 11.842], [9.339, 2.092, 8.253], [1.422, 2.11, 6.418], [8.844, 5.83, 5.651], [1.598, 0.598, 6.998], [9.345, 8.788, 11.03], [6.408, 9.817, 12.235], [10.098, 6.283, 10.876], [9.036, 8.365, 6.31], [7.173, 4.419, 11.627], [6.899, 2.22, 7.091], [5.569, 7.123, 17.227], [2.257, 0.732, 8.477], [6.395, 5.728, 11.06], [8.477, 9.844, 10.185], [7.51, 6.721, 7.745], [4.508, 1.939, 7.879], [8.569, 0.456, 6.356], [5.073, 6.019, 11.963], [4.982, 7.117, 13.187], [5.689, 4.797, 7.272], [1.344, 0.924, 14.54], [2.621, 10.382, 5.963], [6.006, 6.187, 8.044], [9.541, 4.578, 6.367], [8.461, 1.982, 6.872], [3.014, 0.967, 12.566], [5.806, 5.76, 9.566], [9.001, 0.814, 10.551], [9.264, 9.726, 7.146], [4.326, 1.473, 11.681], [1.681, 1.709, 13.173], [1.624, 3.633, 6.972], [8.612, 2.442, 12.619], [9.626, 1.99, 11.429], [5.227, 0.574, 5.71], [7.454, 6.946, 11.104], [0.638, 4.596, 6.107], [6.94, 9.762, 10.715], [5.017, 7.252, 7.323], [3.482, 7.148, 13.697], [8.759, 8.842, 13.99], [9.304, 4.631, 8.0], [4.519, 5.859, 5.174], [5.155, 7.275, 5.697], [0.322, 10.137, 7.191], [8.866, 7.421, 13.14], [5.551, 0.666, 12.487], [6.736, 7.377, 5.313], [5.416, 8.596, 12.595], [4.384, 8.617, 5.275], [4.37, 9.854, 7.822], [9.263, 4.942, 13.348], [9.859, 3.315, 10.484], [8.063, 3.941, 12.922], [8.979, 3.137, 5.85], [10.208, 9.487, 14.101], [10.008, 3.449, 8.885], [1.87, 3.259, 13.565], [7.218, 4.091, 14.316], [3.987, 2.877, 23.522], [0.296, 4.418, 19.3], [9.23, 1.466, 23.037], [3.989, 1.505, 24.996], [2.24, 3.995, 23.22], [3.847, 7.74, 21.366], [0.488, 2.88, 23.517], [5.074, 1.297, 16.518], [6.007, 0.879, 20.966], [2.268, 3.731, 19.651], [5.735, 1.466, 23.036], [3.985, 6.764, 24.967], [0.632, 5.516, 21.023], [0.125, 8.054, 21.32], [8.808, 8.778, 18.793], [2.242, 9.252, 23.208], [5.794, 7.536, 20.745], [4.176, 2.375, 21.361], [7.487, 4.325, 25.041], [9.047, 4.218, 20.513], [3.984, 4.322, 25.042], [0.49, 8.135, 23.488], [5.735, 5.473, 24.606], [9.236, 3.992, 23.225], [9.382, 5.728, 16.081], [3.993, 9.561, 25.026], [9.24, 0.21, 24.614], [9.097, 7.266, 17.35], [5.735, 3.993, 23.23], [0.489, 4.325, 25.035], [7.49, 8.131, 23.492], [4.259, 2.144, 18.001], [0.486, 6.765, 24.96], [5.733, 6.72, 23.014], [2.717, 6.387, 19.199], [9.056, 6.152, 20.954], [5.744, 9.249, 23.211], [2.24, 6.724, 23.01], [2.142, 10.176, 16.645], [3.017, 1.074, 19.183], [7.484, 1.507, 24.998], [0.492, 9.562, 25.026], [0.489, 1.506, 24.987], [9.262, 2.146, 20.637], [3.991, 8.132, 23.49], [7.484, 6.765, 24.969], [5.741, 4.035, 20.555], [4.245, 5.02, 21.339], [7.207, 2.744, 21.405], [5.463, 7.167, 18.872], [9.231, 6.721, 23.011], [7.494, 9.562, 25.032], [5.249, 8.618, 16.761], [6.911, 5.67, 20.674], [10.683, 0.46, 20.475], [2.239, 5.473, 24.599], [7.058, 6.543, 16.859], [7.485, 2.879, 23.523], [0.522, 2.826, 21.439], [9.392, 9.416, 20.56], [9.237, 5.473, 24.601], [1.256, 4.97, 17.546], [7.742, 8.049, 21.346], [5.742, 0.211, 24.615], [2.243, 1.468, 23.035], [8.001, 6.07, 14.723], [9.24, 9.25, 23.209], [2.243, 0.211, 24.612], [7.973, 0.446, 20.611], [2.242, 1.976, 20.747], [2.599, 5.994, 21.131], [9.978, 2.657, 18.813], [0.122, 8.383, 16.71], [5.549, 9.592, 20.332], [8.248, 8.235, 15.404], [4.758, 4.126, 18.746], [0.466, 10.06, 15.847], [2.957, 8.974, 18.757], [9.613, 6.189, 18.972], [5.881, 1.915, 19.288], [3.148, 5.003, 17.913], [10.592, 3.256, 15.792], [9.736, 0.711, 16.521], [3.168, 3.39, 16.818], [4.287, 6.093, 16.807], [6.089, 6.631, 14.253], [4.57, 3.895, 14.357], [3.953, 9.896, 14.795], [1.649, 5.534, 12.175], [7.636, 9.814, 13.315], [7.243, 10.528, 17.411]]}, "run_times": ["melt and quench of 2 cells with the learned potential PET-MAD, 64 runs (163 atoms): 2,093 to 5,482 s each on 4 vCPUs (AMD EPYC, Intel Xeon).", "r²SCAN relaxation, 128 runs (163 atoms): 359 to 2,235 s each on 16 vCPUs (AMD EPYC, Intel Xeon).", "HSE06 single point, 4 runs (163 atoms): 521 to 1,198 s each on 16 vCPUs (AMD EPYC, Intel Xeon)."]}